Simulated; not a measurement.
{"formula": "AlSiS", "space_group": "R-3m", "property": "orbital make-up of the electronic states", "method": {"name": "r²SCAN+rVV10, with Löwdin's projections of the states", "program": "our DFT code", "known_error": "In our tests on 61 crystals, our DFT code and VASP agreed within 0.05 eV on a centre and 1 point on a share nine times in ten, but another choice of orbitals often changes a share by 10 to 60% of itself, and typically moves a centre by 0.1 eV, or by 0.3 for an early metal's d and 0.7 for a metal's p."}, "notes": ["Our DFT code projects the states on free atoms' orbitals, made orthogonal by Löwdin's method, and our own script averages over energy, so counts and shares are approximate.", "A shell's centre is the mean energy of the middle 80% of its filled states, over all its element's atoms, and its marks are the means around their 10% and 90% points. Its count includes its share of the bonds, so a formally empty shell has one too.", "Energies are from the valence-band top, and states are counted down to −17 eV. A shell may have gaps between its marks, so its centre is a mean and needn't be a level. Weight in a distant band can pull a mark far out, and the centre too.", "The shares of the highest filled and the lowest empty state are means over any states that are degenerate with them. Those within 0.3 eV can differ, since a flatter band nearby can outweigh that state.", "The rest of the states lies in shells that aren't named, such as most elements' outer s, or in no orbital, as between the atoms."], "caution": "The crystal's structure or ground state is in some doubt; see the notes after the results.", "values": {"filled_shells": {"Al 3p": {"electrons_per_atom": 1.6, "centre_eV": null, "lower_mark_eV": null, "upper_mark_eV": -2.4}, "Si 3p": {"electrons_per_atom": 2.9, "centre_eV": -3.22, "lower_mark_eV": -7.8, "upper_mark_eV": -1.0}, "S 3p": {"electrons_per_atom": 4.7, "centre_eV": -4.54, "lower_mark_eV": -7.0, "upper_mark_eV": -2.7}}, "shares_within_0.3_eV_of_the_valence_band_top_percent": {"Si 3p": 95, "Al 3p": 2, "S 3p": 1, "the rest": 3}, "shares_within_0.3_eV_of_the_conduction_band_bottom_percent": {"Al 3p": 51, "S 3p": 9, "Si 3p": 6, "the rest": 34}, "shares_of_the_highest_filled_state_percent": {"Si 3p": 95, "Al 3p": 2, "the rest": 3}, "shares_of_the_lowest_empty_state_percent": {"Al 3p": 56, "S 3p": 7, "Si 3p": 5, "the rest": 32}}, "structure": {"cell": {"a": 3.698, "c": 32.563}, "sites": [["Al", "6c", 0, 0, 0.2544], ["Si", "6c", 0, 0, 0.1799], ["S", "6c", 0, 0, 0.3828]], "relaxed_in": "r²SCAN+rVV10", "starting_structure": "a calculated one from the Alexandria database"}, "ground_state": {"method": "r²SCAN+rVV10", "program": "our DFT code", "energy_above_hull_meV_per_atom": 24, "magnetic_order": "none"}, "notes_on_the_results": {"notes": ["Part of Al 3p lies far down, among the s bands, which pull its lower mark down to −14.5 eV, and can pull its centre too, which comes out at −6.64 eV, so neither is given as a value.", "The remaining notes are on the crystal's structure and ground state.", "At its size, the gap in r²SCAN+rVV10 is typically 20 to 40% too narrow, by our tests, and can be under half the real one."]}, "run_times": {"this_property": ["Our DFT code, r²SCAN+rVV10 single point with density of states (6 atoms, 8×8×8 k-mesh, 17×17×17 k-mesh for the density of states): 10 s on 16 vCPUs (AMD EPYC)."]}}